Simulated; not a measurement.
{"formula": "La2ScRhPd2Sn3", "space_group": "Amm2", "property": "band gap", "method": {"name": "HSE06, without phonons or spin–orbit coupling", "program": "dft", "known_error": "In our tests HSE06 closed several narrow gaps, of up to 0.3 eV, and an optical one of 0.75 eV. A zero can also be false where the real crystal has a lower symmetry."}, "values": {"band_gap_eV": 0.0, "band_gap_with_spin_orbit_eV": null}, "structure": {"cell": {"a": 4.091, "b": 13.138, "c": 7.509}, "sites": [["La", "4d", 0, 0.2053, 0], ["Sc", "2a", 0, 0, 0.3961], ["Rh", "2a", 0, 0, 0.7767], ["Pd", "4e", 0.5, 0.1566, 0.2955], ["Sn", "2b", 0.5, 0, 0.0448], ["Sn", "4e", 0.5, 0.1212, 0.6611]], "relaxed_in": "r²SCAN", "starting_structure": "a calculated one from the Open Quantum Materials Database"}, "ground_state": {"method": "r²SCAN", "program": "dft", "energy_above_hull_meV_per_atom": 48, "band_gap_eV": 0.0, "band_gap_with_spin_orbit_eV": 0.0, "magnetic_order": "none"}, "notes_on_the_results": {"notes": ["HSE06 with spin–orbit coupling wasn't run, since so plain a metal would have no gap with it either."]}, "run_times": {"this_property": ["HSE06 single point with band energies (9 atoms, 72 k-points, bands at 7 k-points): 39 s on 16 vCPUs (AMD EPYC)."]}}